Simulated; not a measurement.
{"formula": "CsCaZrF7", "space_group": "Cmcm", "property": "spin–orbit splittings at the band edges", "method": {"name": "r²SCAN with spin–orbit coupling", "program": "dft", "known_error": "In our tests on 11 semiconductors with no atom heavier than tellurium, r²SCAN's split-off energies were typically 5% under the measured ones (in Carrier and Wei, arXiv:cond-mat/0403409), while its gaps are usually too narrow, and its spin splittings have had only one test against measurement (Sakano et al., arXiv:1205.3005)."}, "notes": ["The bands, and so the gap, were made self-consistent with spin–orbit coupling, with no atom moved.", "The crystal has an inversion, which with time reversal keeps every level twofold, so no band's spins are split.", "Coordinates of k are in the reciprocal axes of the conventional cell.", "The remaining notes are on the crystal's structure and ground state.", "The gap of a halide in r²SCAN is typically 25 to 35% too narrow, by our tests."], "structure": {"cell": {"a": 6.886, "b": 11.402, "c": 8.632}, "sites": [["Cs", "4a", 0, 0, 0], ["Ca", "4c", 0, 0.3099, 0.25], ["Zr", "4c", 0, 0.692, 0.25], ["F", "4c", 0, 0.5116, 0.25], ["F", "8f", 0, 0.301, 0.5146], ["F", "8g", 0.1758, 0.8435, 0.25], ["F", "8g", 0.2067, 0.1442, 0.25]], "relaxed_in": "r²SCAN", "starting_structure": "a guess, made by putting other elements into another crystal's structure, and relaxing or resizing it with learned potentials"}, "values": {"r²SCAN_gap_without_the_coupling_eV": 6.82, "r²SCAN_gap_with_the_coupling_eV": 6.82, "valence_top_at": "zone-boundary point k = (0, 1, 0)", "conduction_bottom_at": "zone-boundary point k = (0, 1, 0)", "valence_spin_splitting_meV": 0, "valence_spin_splitting_coefficient_α_eV_Å": 0, "conduction_spin_splitting_meV": 0, "conduction_spin_splitting_coefficient_α_eV_Å": 0}, "ground_state": {"method": "r²SCAN", "program": "dft", "energy_above_hull_meV_per_atom": 0, "magnetic_order": "none"}, "notes_on_the_results": {"notes": ["Without the coupling, neither edge is a threefold level that lies clear of the other bands, so no split-off energy is given."]}, "run_times": {"this_property": ["r²SCAN+SOC single point with band energies (20 atoms, 36 k-points, with a search for the band edges over many further k-points): 20 s on 16 vCPUs (AMD EPYC)."]}}